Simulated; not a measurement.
{"material": "amorphous Si₀.₇In₀.₃O₁.₈₅ on monolayer MoS₂", "family": "amorphous insulators on monolayer channels", "design": {"channel": "MoS2", "host": "Si", "guest": "In", "share": 0.3, "nitrogen": 0}, "what": "one periodic stack of amorphous Si₀.₇In₀.₃O₁.₈₅ and monolayer MoS₂, with two interfaces", "formula": "In14Mo12H8O89S24Si32", "method": "A stack is periodic, with one perfect trigonal prismatic sheet of 12 formula units between the two faces of a film of the insulator. The film was melted and quenched alone by the learned potential PET-MAD, with every mass set to 25 u, and four hydrogens on each face, which extra anions balance (two H₂O in an oxide). Restraints kept it within 21 Å, the anions apart, and each hydrogen on an anion near its face. That potential, with D3's dispersion, laid the sheet on the film and set the stack's height. Then r²SCAN+rVV10 relaxed its atoms for up to about eight steps at Γ, and r²SCAN at one other k-point lined up the sheet and the film's middle by the potentials at their atoms. The insulator's edges are medians over 6 cells of the glass alone, which PET-MAD quenched and r²SCAN relaxed. They are from PBE0 with 1/ε∞ of exact exchange, in one snapshot of PET-MAD's zero-point and 300 K vibrations. The sheet is cut from the 2H crystal, as r²SCAN+rVV10 relaxes that. Its edges are the free sheet's in HSE06, each moved as spin–orbit coupling moves r²SCAN's. The code is our DFT code, but for the crystal, the spin–orbit shifts and the glass's ε∞, which are VASP's.", "check_against_measurements": {"summary": "This method failed its check, against 20 barriers for holes by photoemission on MoS₂ and WS₂ of one or more layers. A change of insulator was 1.31 eV off (root mean square), where 0.5 was allowed and predicting no change gives 1.28. The values were 1.0 eV off, and the worst, one each of TiO₂ and ZnO, 2.5 eV. Three changes of channel on silica were 0.95 eV off, against 0.57. Six conduction edges by internal photoemission were from 0.4 eV too low to 1.4 eV too high. These figures are from before hydrogen was tethered to the anions in the melt. The channel's gap, which the barrier for electrons subtracts, is unchecked, as are the density, the permittivity and the bonds.", "properties": {}}, "caveats": ["The barriers rest on the dipoles of the film's faces, which the potential and the assumed amount of hydrogen set, and the standard errors leave that out. The potential feels no long-range field, and nothing keeps a film unpolarised. So a stack's barriers are for the film's middle, between faces whose own can differ by 2 eV. An insulator that is grown on a sheet may meet it quite differently, and its screening of the sheet's gap isn't included.", "A stack has a gap if r²SCAN gives it over 0.3 eV at its one k-point. The others are averaged in, and the mean is unsound if they are the majority.", "By our own rule, a cell is partly crystallised if its cations' strongest Bragg peak is over half a perfect crystal's. Glassy ones have 0.15 to 0.4 of it, and some lie between.", "The hybrid's gaps of these glasses can miss those of real films by about 2 eV either way. Silica's is 9.9 eV against a measured 8.9 (Afanas'ev and Stesmans, 2000).", "The quick quench leaves defects in some films, such as molecules of water, or silicon with under four anions."], "against_photoemission": "This very pair wasn't compared. In the check's SiO₂ on monolayer MoS₂, the insulator's conduction edge over the channel's valence edge is 1.41 eV above one group's measured value. In the check's SiO₂ on multilayer MoS₂, the insulator's conduction edge over the channel's valence edge is 0.97 eV above one group's measured value. This design may miss by another amount.", "this_stack": {"electron_barrier_ev": 0.554, "hole_barrier_ev": 3.734, "r2scan_gap_at_one_k_point_ev": 1.58}, "mean_of_all_stacks": {"electron_barrier_ev": 0.932, "hole_barrier_ev": 3.357, "percent_with_a_gap": 100.0}, "partly_crystallised": false, "strongest_bragg_peak_of_the_cations": 0.234, "closest_pair_across_without_hydrogen": {"atoms": "S–O", "angstrom": 2.85}, "hydrogens_on_no_anion": 0, "oxygens_with_two_or_more_hydrogens": 0, "silicons_with_under_four_anions": 0, "quench_ps": 14.7, "structure_from_learned_potential": {"lattice_angstrom": [[11.0, 0.0, 0.0], [-5.5, 9.526, 0.0], [0.0, 0.0, 27.412]], "sites_fractional": [["Mo", 0.1338, 0.6498, 0.0592], ["S", 0.8002, 0.3153, 0.0015], ["S", 0.7992, 0.3156, 0.1151], ["Mo", 0.299, 0.9808, 0.0586], ["S", 0.9679, 0.6485, 0.0016], ["S", 0.9655, 0.6493, 0.1151], ["Mo", 0.1337, 0.1486, 0.0582], ["S", 0.8001, 0.8148, 0.0001], ["S", 0.7957, 0.812, 0.1121], ["Mo", 0.3002, 0.4826, 0.0581], ["S", 0.9676, 0.1505, 0.0013], ["S", 0.9631, 0.1472, 0.1136], ["Mo", 0.4659, 0.815, 0.0574], ["S", 0.1327, 0.4847, 0.0028], ["S", 0.1339, 0.4822, 0.1156], ["Mo", 0.4665, 0.315, 0.0579], ["S", 0.1342, 0.9826, 0.0014], ["S", 0.1321, 0.9814, 0.115], ["Mo", 0.631, 0.6469, 0.0563], ["S", 0.2998, 0.3151, 0.0014], ["S", 0.3012, 0.3163, 0.1145], ["Mo", 0.7975, 0.9808, 0.0567], ["S", 0.4643, 0.648, 0.0004], ["S", 0.4678, 0.6498, 0.1141], ["Mo", 0.633, 0.148, 0.0581], ["S", 0.2984, 0.8149, 0.0018], ["S", 0.3016, 0.8162, 0.1154], ["Mo", 0.8, 0.482, 0.0579], ["S", 0.4645, 0.1464, 0.0021], ["S", 0.4665, 0.1487, 0.115], ["Mo", 0.9667, 0.8149, 0.0576], ["S", 0.633, 0.4801, 0.0006], ["S", 0.6328, 0.4833, 0.1141], ["Mo", 0.9661, 0.3166, 0.0584], ["S", 0.6318, 0.9823, 0.0005], ["S", 0.6323, 0.9802, 0.1141], ["O", 0.9043, 0.9429, 0.2034], ["O", 0.8713, 0.5786, 0.4798], ["Si", 0.492, 0.0334, 0.4368], ["O", 0.5348, 0.2917, 0.7305], ["Si", 0.8178, 0.732, 0.3747], ["O", 0.4404, 0.1536, 0.6144], ["O", 0.6973, 0.4936, 0.6473], ["O", 0.6177, 0.5652, 0.4799], ["O", 0.1743, 0.0065, 0.3959], ["Si", 0.5768, 0.2329, 0.844], ["O", 0.4182, 0.5998, 0.4142], ["O", 0.9142, 0.4908, 0.7931], ["O", 0.0035, 0.0843, 0.4363], ["In", 0.0179, 0.0787, 0.3587], ["Si", 0.6499, 0.039, 0.5198], ["O", 0.5511, 0.9566, 0.4731], ["In", 0.7417, 0.9106, 0.7555], ["O", 0.2489, 0.4463, 0.8148], ["O", 0.2016, 0.2706, 0.3317], ["Si", 0.5917, 0.0355, 0.259], ["In", 0.2497, 0.1263, 0.4603], ["Si", 0.8555, 0.2043, 0.6889], ["O", 0.5461, 0.0818, 0.5514], ["O", 0.7169, 0.1083, 0.2198], ["O", 0.9191, 0.4868, 0.6121], ["O", 0.8656, 0.7991, 0.429], ["O", 0.8712, 0.173, 0.3797], ["Si", 0.8732, 0.5757, 0.6467], ["Si", 0.0099, 0.6004, 0.4538], ["Si", 0.0952, 0.1081, 0.7976], ["Si", 0.3778, 0.8358, 0.7563], ["O", 0.1112, 0.5961, 0.4958], ["O", 0.237, 0.4652, 0.7186], ["O", 0.548, 0.9465, 0.7692], ["Si", 0.1686, 0.4956, 0.517], ["O", 0.6621, 0.0659, 0.3136], ["Si", 0.887, 0.5904, 0.7571], ["Si", 0.1264, 0.3382, 0.852], ["O", 0.9491, 0.0548, 0.29], ["O", 0.0372, 0.3556, 0.2547], ["O", 0.9878, 0.3066, 0.6536], ["O", 0.6218, 0.2659, 0.901], ["O", 0.4871, 0.1021, 0.2574], ["Si", 0.1316, 0.902, 0.751], ["O", 0.4364, 0.0827, 0.8361], ["O", 0.9345, 0.8515, 0.3401], ["Si", 0.1142, 0.7054, 0.2925], ["O", 0.219, 0.0515, 0.2574], ["In", 0.9155, 0.1422, 0.2295], ["O", 0.5502, 0.3569, 0.8227], ["O", 0.0163, 0.5575, 0.3225], ["O", 0.138, 0.3764, 0.4765], ["O", 0.6572, 0.9245, 0.5565], ["O", 0.8183, 0.5838, 0.3704], ["O", 0.6282, 0.7955, 0.8143], ["In", 0.0446, 0.8565, 0.5657], ["O", 0.1671, 0.0089, 0.7972], ["O", 0.3731, 0.7392, 0.7114], ["O", 0.5424, 0.9216, 0.8777], ["O", 0.0722, 0.9488, 0.4953], ["O", 0.3579, 0.9184, 0.4073], ["Si", 0.377, 0.1531, 0.2726], ["O", 0.9101, 0.944, 0.5911], ["Si", 0.4045, 0.0007, 0.5896], ["Si", 0.4936, 0.6231, 0.3629], ["O", 0.4124, 0.3039, 0.2432], ["O", 0.4137, 0.5944, 0.6444], ["O", 0.9756, 0.316, 0.8351], ["O", 0.779, 0.3335, 0.3418], ["In", 0.594, 0.2689, 0.6647], ["O", 0.2738, 0.8925, 0.7441], ["Si", 0.5674, 0.416, 0.7678], ["O", 0.8797, 0.2687, 0.7439], ["O", 0.8185, 0.9243, 0.501], ["O", 0.1914, 0.234, 0.7585], ["O", 0.9979, 0.7524, 0.7677], ["O", 0.3386, 0.5858, 0.5268], ["Si", 0.732, 0.1732, 0.358], ["Si", 0.5223, 0.852, 0.8243], ["Si", 0.394, 0.7091, 0.2711], ["O", 0.0203, 0.733, 0.2548], ["Si", 0.0392, 0.4439, 0.6202], ["Si", 0.2013, 0.8754, 0.3889], ["O", 0.3427, 0.2864, 0.5132], ["O", 0.3864, 0.5776, 0.2422], ["In", 0.4549, 0.735, 0.5803], ["Si", 0.9361, 0.9305, 0.4649], ["O", 0.1331, 0.2251, 0.2063], ["O", 0.3467, 0.3027, 0.4134], ["In", 0.6114, 0.6223, 0.656], ["O", 0.1202, 0.1875, 0.8502], ["O", 0.8279, 0.7259, 0.5398], ["O", 0.6366, 0.7168, 0.5875], ["O", 0.9149, 0.5573, 0.7017], ["Si", 0.8897, 0.4878, 0.3613], ["O", 0.954, 0.4673, 0.4146], ["O", 0.7107, 0.2371, 0.8171], ["Si", 0.2852, 0.4022, 0.7629], ["O", 0.715, 0.184, 0.6644], ["In", 0.4052, 0.47, 0.4689], ["O", 0.9459, 0.7383, 0.6307], ["In", 0.9377, 0.239, 0.451], ["O", 0.7425, 0.7766, 0.7008], ["In", 0.0041, 0.907, 0.2643], ["In", 0.5075, 0.258, 0.5337], ["O", 0.6207, 0.135, 0.4018], ["Si", 0.8695, 0.3264, 0.7971], ["O", 0.1726, 0.5784, 0.6461], ["O", 0.9342, 0.0183, 0.7852], ["Si", 0.3556, 0.3109, 0.3547], ["In", 0.2405, 0.377, 0.2598], ["O", 0.3542, 0.7591, 0.8099], ["O", 0.1878, 0.8308, 0.3327], ["O", 0.2375, 0.6892, 0.2677], ["Si", 0.7417, 0.5709, 0.511], ["O", 0.6647, 0.7101, 0.3639], ["O", 0.1663, 0.398, 0.907], ["O", 0.2565, 0.9473, 0.5625], ["O", 0.4119, 0.8736, 0.6147], ["O", 0.5033, 0.8658, 0.2499], ["O", 0.4396, 0.7043, 0.3273], ["O", 0.7911, 0.1781, 0.5046], ["O", 0.7242, 0.5527, 0.7612], ["O", 0.0929, 0.7414, 0.4222], ["O", 0.4548, 0.4691, 0.7561], ["O", 0.8457, 0.052, 0.6932], ["O", 0.4049, 0.2066, 0.3299], ["O", 0.088, 0.4221, 0.5673], ["In", 0.9275, 0.925, 0.6664], ["O", 0.458, 0.4719, 0.3369], ["Si", 0.2967, 0.5943, 0.6817], ["O", 0.4444, 0.1286, 0.4683], ["O", 0.1018, 0.9613, 0.7018], ["O", 0.6849, 0.4371, 0.5474], ["Si", 0.769, 0.8482, 0.5557], ["H", 0.5027, 0.3842, 0.2505], ["H", 0.8104, 0.8677, 0.1973], ["H", 0.164, 0.1566, 0.2081], ["H", 0.0062, 0.4038, 0.2764], ["H", 0.6276, 0.9397, 0.8938], ["H", 0.2043, 0.4974, 0.9105], ["H", 0.3522, 0.0763, 0.8223], ["H", 0.546, 0.2435, 0.9233]]}, "structure_after_r2scan": {"lattice_angstrom": [[11.0, 0.0, 0.0], [-5.5, 9.526, 0.0], [0.0, 0.0, 27.412]], "sites_fractional": [["Mo", 0.1035, 0.6685, 0.0592], ["S", 0.7722, 0.3348, 0.0024], ["S", 0.7696, 0.3345, 0.1164], ["Mo", 0.2703, 0.0006, 0.0586], ["S", 0.9373, 0.6676, 0.0018], ["S", 0.9369, 0.669, 0.1161], ["Mo", 0.105, 0.1681, 0.0592], ["S", 0.7705, 0.8349, 0.0009], ["S", 0.7658, 0.8304, 0.1134], ["Mo", 0.2708, 0.5011, 0.0582], ["S", 0.9379, 0.1687, 0.0026], ["S", 0.9361, 0.166, 0.1163], ["Mo", 0.4367, 0.834, 0.0579], ["S", 0.1018, 0.5013, 0.0028], ["S", 0.1055, 0.5021, 0.1162], ["Mo", 0.4381, 0.3345, 0.0584], ["S", 0.1042, 0.002, 0.0017], ["S", 0.1044, 0.0002, 0.1155], ["Mo", 0.6018, 0.666, 0.0571], ["S", 0.2713, 0.3334, 0.0019], ["S", 0.2736, 0.3369, 0.1151], ["Mo", 0.7692, 0.0006, 0.0585], ["S", 0.4353, 0.667, 0.0004], ["S", 0.4374, 0.6677, 0.1149], ["Mo", 0.6044, 0.1676, 0.0589], ["S", 0.2691, 0.8337, 0.0016], ["S", 0.2716, 0.8348, 0.1157], ["Mo", 0.7709, 0.5013, 0.0589], ["S", 0.4373, 0.1669, 0.002], ["S", 0.4371, 0.1675, 0.1157], ["Mo", 0.9371, 0.8345, 0.0583], ["S", 0.6046, 0.4994, 0.001], ["S", 0.6035, 0.5019, 0.1153], ["Mo", 0.9368, 0.3345, 0.0599], ["S", 0.6042, 0.0018, 0.0013], ["S", 0.602, 0.9992, 0.1153], ["O", 0.9085, 0.9292, 0.2041], ["O", 0.8852, 0.577, 0.4819], ["Si", 0.5019, 0.0283, 0.4377], ["O", 0.5349, 0.2999, 0.7279], ["Si", 0.8278, 0.7277, 0.3754], ["O", 0.4453, 0.1488, 0.6137], ["O", 0.7076, 0.4943, 0.6458], ["O", 0.6276, 0.5551, 0.4796], ["O", 0.1843, 0.9996, 0.397], ["Si", 0.5764, 0.2257, 0.8413], ["O", 0.4299, 0.5973, 0.4155], ["O", 0.9226, 0.4888, 0.7918], ["O", 0.0116, 0.0794, 0.4357], ["In", 0.0259, 0.0751, 0.3575], ["Si", 0.6612, 0.0373, 0.5206], ["O", 0.5596, 0.9517, 0.4748], ["In", 0.7492, 0.9128, 0.7532], ["O", 0.2484, 0.4396, 0.8164], ["O", 0.2105, 0.2658, 0.3317], ["Si", 0.598, 0.0277, 0.2601], ["In", 0.2579, 0.1212, 0.4606], ["Si", 0.8592, 0.2033, 0.6875], ["O", 0.5574, 0.0806, 0.5521], ["O", 0.7235, 0.1012, 0.2214], ["O", 0.9326, 0.489, 0.6106], ["O", 0.8749, 0.7934, 0.4299], ["O", 0.8809, 0.1696, 0.3794], ["Si", 0.8828, 0.5739, 0.6457], ["Si", 0.021, 0.5957, 0.4548], ["Si", 0.1071, 0.1069, 0.7939], ["Si", 0.3894, 0.8341, 0.7549], ["O", 0.123, 0.5907, 0.4963], ["O", 0.2453, 0.468, 0.7202], ["O", 0.5587, 0.9476, 0.7677], ["Si", 0.1793, 0.4896, 0.5173], ["O", 0.6663, 0.0583, 0.3153], ["Si", 0.8945, 0.5879, 0.7559], ["Si", 0.1234, 0.3279, 0.8523], ["O", 0.9551, 0.0476, 0.2894], ["O", 0.0418, 0.3437, 0.2541], ["O", 0.9944, 0.3058, 0.6535], ["O", 0.6119, 0.2452, 0.899], ["O", 0.4935, 0.0942, 0.2586], ["Si", 0.1416, 0.8991, 0.7484], ["O", 0.4394, 0.0772, 0.8284], ["O", 0.9447, 0.847, 0.3409], ["Si", 0.1225, 0.6972, 0.2938], ["O", 0.2253, 0.0429, 0.2599], ["In", 0.9209, 0.1301, 0.227], ["O", 0.5552, 0.3548, 0.822], ["O", 0.0258, 0.5499, 0.3242], ["O", 0.1483, 0.3701, 0.4769], ["O", 0.6693, 0.9244, 0.5578], ["O", 0.8286, 0.5793, 0.3717], ["O", 0.646, 0.8057, 0.8146], ["In", 0.053, 0.8526, 0.5658], ["O", 0.1778, 0.0065, 0.7946], ["O", 0.3897, 0.7404, 0.7098], ["O", 0.5504, 0.9295, 0.8757], ["O", 0.0798, 0.947, 0.4962], ["O", 0.3694, 0.9128, 0.4078], ["Si", 0.3842, 0.1459, 0.2736], ["O", 0.9195, 0.9413, 0.5913], ["Si", 0.4135, 0.9975, 0.589], ["Si", 0.5037, 0.6186, 0.3637], ["O", 0.4167, 0.2946, 0.2436], ["O", 0.4231, 0.5898, 0.6444], ["O", 0.974, 0.3076, 0.8344], ["O", 0.7853, 0.3281, 0.343], ["In", 0.5974, 0.2707, 0.6636], ["O", 0.281, 0.8847, 0.742], ["Si", 0.5737, 0.4197, 0.7679], ["O", 0.884, 0.2631, 0.7431], ["O", 0.8247, 0.9186, 0.5007], ["O", 0.2102, 0.2372, 0.7575], ["O", 0.0061, 0.7507, 0.765], ["O", 0.3493, 0.5796, 0.5268], ["Si", 0.7399, 0.1678, 0.3586], ["Si", 0.5346, 0.856, 0.8235], ["Si", 0.4018, 0.7011, 0.272], ["O", 0.0262, 0.7233, 0.2569], ["Si", 0.0498, 0.4432, 0.62], ["Si", 0.2122, 0.8695, 0.3896], ["O", 0.3522, 0.2819, 0.5136], ["O", 0.3947, 0.569, 0.2435], ["In", 0.4639, 0.7316, 0.5798], ["Si", 0.9443, 0.9268, 0.4648], ["O", 0.1391, 0.2114, 0.2068], ["O", 0.3525, 0.2969, 0.4138], ["In", 0.6228, 0.6229, 0.6556], ["O", 0.1198, 0.1787, 0.8471], ["O", 0.8367, 0.7221, 0.5403], ["O", 0.6446, 0.7127, 0.5866], ["O", 0.92, 0.5504, 0.7007], ["Si", 0.8982, 0.4818, 0.3624], ["O", 0.9615, 0.461, 0.4161], ["O", 0.713, 0.2358, 0.8144], ["Si", 0.2942, 0.4053, 0.7646], ["O", 0.7206, 0.1882, 0.6632], ["In", 0.4147, 0.4643, 0.4689], ["O", 0.9567, 0.7374, 0.631], ["In", 0.9477, 0.2357, 0.4504], ["O", 0.7539, 0.7763, 0.7004], ["In", 0.0105, 0.8986, 0.2645], ["In", 0.5182, 0.2552, 0.5332], ["O", 0.6328, 0.1309, 0.4038], ["Si", 0.8727, 0.323, 0.7958], ["O", 0.1835, 0.5771, 0.6461], ["O", 0.9508, 0.0158, 0.7757], ["Si", 0.3638, 0.3059, 0.355], ["In", 0.2449, 0.3678, 0.2587], ["O", 0.3677, 0.7575, 0.8083], ["O", 0.1978, 0.823, 0.3338], ["O", 0.2445, 0.6794, 0.2688], ["Si", 0.7527, 0.5667, 0.5118], ["O", 0.6748, 0.7059, 0.3648], ["O", 0.1546, 0.3781, 0.908], ["O", 0.2656, 0.9412, 0.5611], ["O", 0.4215, 0.8704, 0.6142], ["O", 0.5101, 0.8581, 0.2514], ["O", 0.4479, 0.6979, 0.3283], ["O", 0.8017, 0.1761, 0.5046], ["O", 0.7328, 0.5524, 0.761], ["O", 0.1043, 0.7364, 0.4235], ["O", 0.4648, 0.4791, 0.7596], ["O", 0.8451, 0.0489, 0.6898], ["O", 0.4139, 0.2019, 0.3308], ["O", 0.1001, 0.4178, 0.5679], ["In", 0.9391, 0.9286, 0.667], ["O", 0.4684, 0.4673, 0.3386], ["Si", 0.3079, 0.593, 0.6816], ["O", 0.4535, 0.1241, 0.4686], ["O", 0.1172, 0.961, 0.6987], ["O", 0.6962, 0.4326, 0.5483], ["Si", 0.7788, 0.8461, 0.5559], ["H", 0.5096, 0.3753, 0.2463], ["H", 0.8167, 0.8521, 0.1962], ["H", 0.1725, 0.1449, 0.2093], ["H", 0.0109, 0.3954, 0.274], ["H", 0.6344, 0.9537, 0.8938], ["H", 0.1219, 0.438, 0.9209], ["H", 0.3515, 0.0699, 0.8179], ["H", 0.5345, 0.1983, 0.9213]]}, "definitions": "The barrier for holes is the channel's valence edge less the insulator's, and that for electrons is the insulator's conduction edge less the channel's. By our own rule, the glass's valence edge passes over one filled level for every 20 anions, which in oxides usually puts it 0.2 to 0.7 eV under the highest, and with nitrogen can put it further. Its conduction edge passes over up to as many empty levels that are spread over fewer than ten atoms.", "run_times": ["r²SCAN and HSE06 on the channel in our DFT code, 2 runs (3 to 12 atoms): 8 to 30 s each on 16 vCPUs (AMD EPYC, Intel Xeon).", "melt, quench and vibrations of the glass with PET-MAD, 6 runs (114 atoms): 982 to 2,433 s each on 4 vCPUs (AMD EPYC, Intel Xeon).", "r²SCAN relaxation of the glass in our DFT code, 6 runs (114 atoms): 169 to 871 s each on 16 vCPUs (AMD EPYC).", "levels of the glass in our DFT code, once with HSE06 and twice with dielectric-dependent PBE0, 6 runs (114 atoms): 224 to 429 s each on 16 vCPUs (AMD EPYC, Intel Xeon).", "melt and quench of the film with PET-MAD, 16 runs (143 atoms): 878 to 2,647 s each on 4 vCPUs (AMD EPYC, Intel Xeon).", "relaxation of the sheet on the film with PET-MAD and D3, 16 runs (179 atoms): 324 to 629 s each on 4 vCPUs (AMD EPYC).", "r²SCAN+rVV10 relaxation of the stack in our DFT code, 16 runs (179 atoms): 56 to 141 s each on 16 vCPUs (AMD EPYC, Intel Xeon)."]}